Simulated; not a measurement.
{"formula": "In2SeS2", "space_group": "I4_1md", "property": "point defect", "of": {"defect": "Se vacancy"}, "method": {"name": "r²SCAN+rVV10 supercell at one k-point, searched from several starting structures in PBEsol, corrected for its size, and set against HSE06's band edges", "program": "VASP 6.6.1, with our DFT code for the band edges and the permittivity, and pydefect 0.10.1 for the correction", "known_error": "Seven anion vacancies' levels were 0.6 eV from measured ones on average; formation energies were 0.5 eV off for Schottky and Frenkel pairs, nearly all in halides, and a like calculation of neutral oxygen vacancies was 0.8 eV off."}, "notes": ["Charges from +2 to −2 were calculated, in a supercell of 50 atoms whose images lie 11.2 Å apart. There, at one mean-value k-point, away from Γ, VASP relaxed twelve defect structures with PBEsol, and then, with r²SCAN+rVV10, the best at each charge that the defect held. A relaxation stops, often at its first step in the second functional, once it is predicted to gain under 4 meV more in the first or 8 meV in the second, and that gain is counted. One that runs out of steps may have up to 50 meV left. The size correction (after Kumagai and Oba) uses a static permittivity of 6.6 to 8.2 by axis.", "The remaining notes are on the crystal's structure and ground state.", "The gap in r²SCAN+rVV10 is typically 20 to 30% too narrow, by our tests."], "caution": "Some of these results are doubtful; see the notes after them.", "structure": {"cell": {"a": 7.324, "c": 11.245}, "sites": [["In", "8b", 0, 0.234, 0], ["Se", "4a", 0, 0, 0.6066], ["S", "8b", 0, 0.2499, 0.2194]], "relaxed_in": "r²SCAN+rVV10", "starting_structure": "a calculated one, made by putting other elements into a structure from the Materials Project or the Crystallography Open Database and relaxing it with the learned potential PET-OMat"}, "values": {"stable_charges": null, "transition_levels": null, "formation_energy_with_fermi_level_at_valence_band_top_eV": null, "formation_energy_with_fermi_level_in_mid_gap_eV": null}, "ground_state": {"method": "r²SCAN+rVV10", "program": "our DFT code", "energy_above_hull_meV_per_atom": 70, "magnetic_order": "none"}, "notes_on_the_results": {"notes": ["The band edges are HSE06's, by our DFT code, 2.7 eV apart. Aligned by the mean electrostatic potential, HSE06's valence-band top lies 0.35 eV below r²SCAN+rVV10's, and its conduction-band bottom 0.23 eV above r²SCAN+rVV10's, whose gap is 2.12 eV with the supercell's settings. Unless it is said below, a deep level stays put while those edges move, so its depth changes by that edge's shift.", "The defect's levels aren't settled, since at a charge of +2 the whole cell rearranged. Started from the same rearrangement, the perfect supercell gains nothing that matters in PBEsol, so the rearrangement is the defect's own, and reaches too far for this cell.", "The study goes on without counting those runs of the defect, so none of the numbers below is settled. That leaves no calculated state at a charge of +2, though one there may be stable. It may lie far lower, so any formation energy below may be far too high, and any charge beyond those that were calculated is a guess. As the Fermi level rises through the gap, the defect's charge goes from 0 to −1. (0/−1) lies 2.50 eV above the valence-band top and 0.19 eV below the conduction-band bottom.", "At a charge of 0, its 2 nearest In (at first 2.53 Å away) move about 0.4 Å inwards. At a charge of −1, with one unpaired electron and 56% of the atoms' spin on two In, its 2 nearest In (at first 2.53 Å away) move about 0.45 Å inwards.", "Formation energy, not settled: 0.92 eV with the Fermi level in mid-gap (0.92 eV at the valence-band top and 0.72 eV at the conduction-band bottom), under the conditions of growth that favour the defect most, with a chemical potential, counted from the element at 0 K, of −0.75 eV for Se, in equilibrium with solid In₂Se₃ (structure by analogy) and solid InSe from the Materials Project. Under the conditions that favour it least, it costs 0.75 eV more. These energies put the crystal 70 meV per atom above its competing phases of other formulas, so it is taken as level with them, which narrows the chemical potentials' range or fixes them.", "At a charge of −1 the defect can capture a hole from the valence-band top, which frees 2.50 eV. Its luminescence isn't settled, since its levels aren't, so these numbers are only for information. The atoms then move, by 7.6 amu^½ Å in mass-weighted distance, and give 0.63 eV to phonons, so the emission peaks at 1.87 eV. Of that relaxation, 0.13 eV is the correction for the cell's size, mostly for the ions' polarisation beyond it. The motion and its forces are only those within the cell. By the forces that set off that motion, the phonons' mean energy is 21 meV, and so the Huang–Rhys factor is 30. That makes the band 0.27 eV wide at half its height in the cold, and 0.44 eV at 300 K. The two states' parabolas cross 1.4 eV up, which is the classical barrier to capture without light. Any error in HSE06's gap passes into these energies.", "At a charge of +2 at least one starting structure didn't settle, or rearranged the whole cell, and is left out.", "These further numbers aren't settled. A state at a charge of +2 isn't counted, since the whole cell rearranged. If it is counted, then by r²SCAN+rVV10's own states, at +2, 0, −1 and −2, (+2/0) lies 0.44 eV above the valence-band top."]}, "run_times": {"this_property": ["Our DFT code, r²SCAN single point, 2 runs (10 atoms): 10 s (32 k-points) and 17 s (5×5×5 k-mesh) on 4 vCPUs (AMD EPYC).", "Our DFT code, r²SCAN single point with band energies, 2 runs (10 atoms, 32 k-points): 10 s (bands at 3 k-points) and 19 s (bands at 42 k-points) on 4 vCPUs (AMD EPYC).", "Our DFT code, HSE06 single point (10 atoms, 32 k-points): 45 s on 16 vCPUs (AMD EPYC).", "Our DFT code, r²SCAN single point with band energies (10 atoms, 75 k-points, bands at 4 k-points): 7 s on 4 vCPUs (AMD EPYC 9R45).", "Our DFT code, r²SCAN DFPT Γ-point phonons, permittivity and Born charges with their ground state (10 atoms, 75 k-points, further k-points of its own for the field's response): 3.1 min on 4 vCPUs (Intel Xeon Platinum 8488C).", "pydefect, finite-size charge corrections, 13 runs: 2 to 3 s each on 4 vCPUs, summing to 30 s.", "Its runs, timed or not, include those on the perfect crystal, and any on an element, but not those behind its hull of competing phases."]}}